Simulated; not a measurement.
{"formula": "CsNdHgSe3", "space_group": "Cmcm", "property": "phonon spectrum", "method": {"name": "harmonic phonons by finite displacements in r²SCAN+rVV10", "program": "Our DFT code for the forces and phonopy 4.13 for the interpolation, with our own scripts for the force constants and sums", "known_error": "In our tests of r²SCAN on insulators without moments, the highest optical frequency at Γ, without any longitudinal shift, was typically 1.3% from the measured one (91 crystals) and the entropy at 298 K 1.2% (62), with nine in ten within about 6 and 4%, but one soft polar mode was 30% too low."}, "notes": ["The force constants are from frozen waves at 6 distinct wavevectors, on a superlattice that is at least 8 Å across.", "The LO–TO splitting is from Born charges and ε∞ found by perturbation theory in our DFT code with r²SCAN.", "The optical frequencies at Γ are without the shift of the longitudinal modes.", "On a superlattice under 10 Å across the displacements may be off by 5% or more, since it has few of the long waves on which they rest.", "The sums over the modes are given whether or not the crystal survives to each temperature, and leave out anharmonicity and thermal expansion.", "The sums also lack the part of the 4f electrons that are held in the core.", "An instability between the calculated wavevectors could be missed, as could a weak one to a uniform strain.", "The Debye temperature is that of a Debye spectrum with the same mean frequency, and can lie far from the usual one, which rests on the sound waves.", "The dispersion's lines are in the reciprocal axes of the conventional cell, and run from Γ up to the wave that doubles the primitive cell. A point with * is interpolated, which is least sure for the lowest branches, and can make a real mode imaginary. At ζ = 0 the longitudinal modes have their shift for that direction. On a superlattice under 10 Å across, a low mode with * can be off by half or more, as one was in our test of HfVGe.", "Wavevectors q are in the reciprocal axes of the conventional cell. After ≡ comes the shortest equivalent one.", "Our tests of these vibrations against measurement had no crystal with a partly filled 4f shell in the core.", "The values leave out spin–orbit coupling.", "The remaining notes are on the crystal's structure and ground state.", "Nd is calculated as trivalent, with its 4f electrons held in the core, so their moment and levels are left out. Its PAW file is pslibrary's, regenerated with an added f projector that was set by agreement with VASP.", "The gap in r²SCAN+rVV10 is typically 20 to 30% too narrow, by our tests.", "With spin–orbit coupling a gap in r²SCAN+rVV10 is usually too narrow, so it needn't be nearer the real one than the gap without.", "The ground state's values with spin–orbit coupling are our DFT code's without it, plus the changes that VASP finds in r²SCAN, since our DFT code can't add it with our PAW files that hold 4f electrons in the core."], "caution": "The crystal's structure or ground state is in some doubt; see the notes after the results.", "structure": {"cell": {"a": 4.34, "b": 15.773, "c": 11.267}, "sites": [["Cs", "4c", 0, 0.2567, 0.25], ["Nd", "4a", 0, 0, 0], ["Hg", "4c", 0, 0.5461, 0.25], ["Se", "4c", 0, 0.9381, 0.25], ["Se", "8f", 0, 0.3742, 0.5471]], "relaxed_in": "r²SCAN+rVV10", "starting_structure": "a measured one from the Crystallography Open Database"}, "values": {"has_imaginary_modes": false, "highest_frequency_cm-1": 196, "optical_frequencies_at_gamma_cm-1": [34, 34, 34, 43, 44, 46, 47, 52, 55, 55, 57, 69, 72, 74, 102, 114, 114, 115, 117, 123, 129, 130, 131, 140, 140, 149, 157, 159, 169, 174, 183, 187, 191], "highest_longitudinal_frequency_at_gamma_cm-1": 196, "frequencies_at_zone_boundary_cm-1": {"q = (1, 0, 0) ≡ (0, 1, 0)": [19, 25, 27, 35, 38, 39, 41, 41, 44, 45, 49, 51, 58, 59, 61, 74, 74, 106, 113, 114, 115, 117, 123, 130, 131, 131, 141, 143, 151, 154, 163, 168, 174, 183, 194, 195], "q = (0, 0, 1/2)": [19, 19, 24, 24, 36, 36, 43, 43, 49, 49, 54, 54, 54, 54, 72, 72, 85, 85, 114, 114, 116, 116, 130, 130, 133, 133, 147, 147, 154, 154, 173, 173, 181, 181, 194, 194], "q = (1, 0, 1/2) ≡ (0, 1, 1/2)": [27, 27, 33, 33, 41, 41, 42, 42, 49, 49, 50, 50, 53, 53, 62, 62, 89, 89, 113, 113, 116, 116, 131, 131, 133, 133, 144, 144, 156, 156, 167, 167, 178, 178, 195, 195], "q = (1/2, 1/2, 0)": [32, 36, 37, 39, 41, 49, 49, 52, 57, 58, 63, 63, 64, 66, 69, 93, 98, 99, 111, 121, 127, 129, 131, 132, 139, 140, 143, 145, 151, 157, 159, 166, 171, 173, 182, 190], "q = (1/2, 1/2, 1/2)": [33, 33, 41, 41, 46, 46, 51, 51, 56, 56, 63, 63, 66, 66, 85, 85, 96, 96, 114, 114, 128, 128, 133, 133, 139, 139, 149, 149, 151, 151, 164, 164, 170, 170, 187, 187]}, "dispersion_cm-1": {"(ζ, 0, 0)": {"ζ = 0": [0, 0, 0, 34, 34, 34, 44, 44, 46, 47, 52, 55, 55, 57, 69, 72, 74, 102, 114, 115, 117, 123, 129, 130, 131, 140, 140, 149, 157, 159, 169, 174, 177, 183, 187, 191], "ζ = 1/2*": [33, 36, 38, 39, 39, 48, 50, 52, 57, 58, 64, 64, 64, 66, 68, 94, 98, 98, 111, 121, 127, 129, 131, 132, 139, 140, 143, 145, 151, 157, 159, 166, 171, 173, 182, 190], "ζ = 1": [19, 25, 27, 35, 38, 39, 41, 41, 44, 45, 49, 51, 58, 59, 61, 74, 74, 106, 113, 114, 115, 117, 123, 130, 131, 131, 141, 143, 151, 154, 163, 168, 174, 183, 194, 195]}, "(0, ζ, 0)": {"ζ = 0": [0, 0, 0, 34, 34, 34, 43, 44, 47, 47, 52, 55, 55, 57, 69, 72, 85, 102, 114, 114, 115, 117, 123, 129, 130, 131, 140, 140, 149, 157, 166, 169, 174, 187, 191, 195], "ζ = 1/2*": [13, 16, 23, 31, 36, 37, 42, 43, 45, 46, 51, 53, 55, 60, 65, 73, 80, 104, 113, 114, 115, 117, 123, 129, 130, 131, 140, 141, 150, 156, 164, 168, 174, 185, 193, 195], "ζ = 1": [19, 25, 27, 35, 38, 39, 41, 41, 44, 45, 49, 51, 58, 59, 61, 74, 74, 106, 113, 114, 115, 117, 123, 130, 131, 131, 141, 143, 151, 154, 163, 168, 174, 183, 194, 195]}, "(0, 0, ζ)": {"ζ = 0": [0, 0, 0, 34, 34, 34, 43, 44, 46, 47, 52, 55, 56, 57, 69, 73, 74, 102, 114, 114, 115, 117, 129, 130, 131, 140, 140, 144, 157, 159, 169, 174, 183, 183, 187, 196], "ζ = 1/4*": [10, 13, 24, 28, 31, 39, 42, 43, 44, 51, 52, 55, 56, 56, 70, 74, 76, 97, 114, 114, 115, 116, 130, 130, 131, 136, 142, 149, 154, 158, 172, 174, 180, 183, 190, 196], "ζ = 1/2": [19, 19, 24, 24, 36, 36, 43, 43, 49, 49, 54, 54, 54, 54, 72, 72, 85, 85, 114, 114, 116, 116, 130, 130, 133, 133, 147, 147, 154, 154, 173, 173, 181, 181, 194, 194]}}, "density_of_states": {"bin_width_cm-1": 10, "percent_of_modes": [0, 1, 3, 8, 10, 11, 8, 3, 2, 4, 0, 7, 7, 7, 7, 5, 4, 6, 4, 2]}, "mean_frequency_cm-1": 102, "mean_frequency_by_element_cm-1": {"Cs": 55, "Nd": 99, "Hg": 66, "Se": 130}, "debye_temperature_of_the_mean_frequency_K": 195, "widest_gap_cm-1": 0, "zero_point_energy_meV_per_atom": 18.9, "vibrational_free_energy_meV_per_atom": {"50 K": 17, "100 K": 9, "200 K": -23, "298 K": -66, "600 K": -243, "1000 K": -537}, "vibrational_entropy_J_per_K_mol_atoms": {"50 K": 10.0, "100 K": 21.9, "200 K": 37.3, "298 K": 46.9, "600 K": 64.2, "1000 K": 76.8}, "isochoric_heat_capacity_J_per_K_mol_atoms": {"50 K": 13.5, "100 K": 20.4, "200 K": 23.6, "298 K": 24.3, "600 K": 24.8, "1000 K": 24.9}, "isochoric_specific_heat_at_298_K_J_per_g_K": 0.204, "mean_on_site_force_constant_N_per_m": {"Cs": 26, "Nd": 100, "Hg": 79, "Se": 87}, "rms_displacement_along_one_axis_at_298_K_Å": {"Cs": 0.157, "Nd": 0.11, "Hg": 0.142, "Se": 0.114}, "rms_displacement_along_one_axis_at_0_K_Å": {"Cs": 0.051, "Nd": 0.039, "Hg": 0.042, "Se": 0.045}, "rms_displacement_by_axis_at_298_K_Å": {"Cs": {"a": 0.144, "b": 0.134, "c": 0.187}, "Nd": {"a": 0.096, "b": 0.131, "c": 0.101}, "Hg": {"a": 0.144, "b": 0.166, "c": 0.112}, "Se": {"a": 0.11, "b": 0.121, "c": 0.111}}}, "ground_state": {"method": "r²SCAN+rVV10", "program": "our DFT code", "energy_above_hull_meV_per_atom": 0, "magnetic_order_without_4f_moments": "none"}, "notes_on_the_results": {"notes": ["The zone's boundary is listed only where a wave doubles the cell. The softest mode there has 37% of its kinetic energy on Se, 34% on Hg and 29% on Nd, and moves the atoms mostly along c.", "The spectrum has no gap wider than 6 cm⁻¹.", "The remaining notes are on the crystal's structure and ground state.", "The ground state's band edges weren't searched for again with spin–orbit coupling, so its gap with that may be too wide."]}, "run_times": {"this_property": ["Our DFT code, r²SCAN+rVV10 single point (12 atoms, 80 k-points): 38 s on 4 vCPUs (AMD EPYC).", "Our DFT code, r²SCAN+rVV10 single point, 55 runs: from 21 s (12 atoms, 80 k-points) to 80 s (24 atoms, 40 k-points) on 16 vCPUs (AMD EPYC), summing to 46 min.", "Our DFT code, r²SCAN DFPT permittivity and Born charges with their ground state (12 atoms, 48 k-points, 256-point k-mesh for the field's response in a reduced basis): 5.8 min on 16 vCPUs (AMD EPYC).", "phonopy, phonon spectrum and thermal properties from given force constants (12 atoms): 3 s on 4 vCPUs (AMD EPYC).", "phonopy, phonon density of states from given force constants (12 atoms): 2 s on 4 vCPUs (AMD EPYC).", "phonopy, phonon dispersion from given force constants (12 atoms): 2 s on 4 vCPUs (AMD EPYC).", "Together these used 14 vCPU-hours."]}}